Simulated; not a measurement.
{"formula": "YBiTeO6", "space_group": "P-31c", "property": "Seebeck coefficient against doping and temperature", "of": {"carriers": "electrons"}, "method": {"name": "Boltzmann equation at a constant relaxation time, on r²SCAN's bands with spin–orbit coupling", "program": "The DFT code and BoltzTraP2 26.3.1", "known_error": "In our only tests with gaps over 1 eV in r²SCAN, on three oxides and TiCoSb, whose gaps reach 2.2 eV, it fell short of all 14 measured coefficients, typically by a third. Our checks add no k-points between the lines that a note describes, so a value can occasionally be off by several times what they show, above all where many bands cross near an edge, as in a supercell."}, "notes": ["Each mass is that of one parabolic band with as many electrons and the same conductivity or Seebeck coefficient.", "The values without an axis are for grains of all orientations side by side.", "While one sign of carrier conducts, the coefficient depends on how the relaxation time changes with energy, and not on its length. The second set of values has scattering in proportion to the density of states, which in doped crystals missed measurements by more, nearly always falling short, and sometimes had the wrong sign.", "Doping only moves the Fermi level in the static crystal's bands, which is crude at 10²¹ per cm³. Phonon drag and polarons are left out, and whether the crystal can be so doped or so heated isn't calculated.", "The remaining notes are on the crystal's structure and ground state.", "With spin–orbit coupling a gap in r²SCAN is usually too narrow, so it needn't be nearer the real one than the gap without."], "structure": {"cell": {"a": 5.591, "c": 9.497}, "sites": [["Y", "2c", "1/3", "2/3", 0.25], ["Bi", "2b", 0, 0, 0], ["Te", "2d", "2/3", "1/3", 0.25], ["O", "12i", 0.0435, 0.3811, 0.6365]], "relaxed_in": "r²SCAN", "starting_structure": "a calculated one from the Alexandria database"}, "values": {"net_doping_per_cm3": [1e+18, 1e+19, 1e+20, 1e+21], "seebeck_coefficient_microvolt_per_K": {"300 K": [-458, -270, -148, -72], "600 K": [-634, -438, -260, -114], "900 K": [-707, -509, -316, -136]}, "seebeck_coefficient_with_scattering_by_density_of_states_microvolt_per_K": {"300 K": [-377, -185, -26, -4], "600 K": [-494, -298, -117, -20], "900 K": [-580, -382, -192, -53]}, "seebeck_coefficient_by_axis_microvolt_per_K": {"a": {"300 K": [-458, -270, -148, -73], "600 K": [-633, -438, -260, -112], "900 K": [-705, -507, -313, -132]}, "c": {"300 K": [-458, -270, -148, -70], "600 K": [-634, -438, -261, -117], "900 K": [-711, -513, -320, -144]}}, "conductivity_over_relaxation_time_1e18_per_ohm_m_s": {"300 K": [0.042, 0.41, 3.6, 25], "600 K": [0.03, 0.3, 2.8, 20], "900 K": [0.022, 0.22, 2.1, 17]}, "conductivity_over_relaxation_time_by_axis_1e18_per_ohm_m_s": {"a": {"300 K": [0.043, 0.42, 3.7, 25], "600 K": [0.031, 0.31, 2.8, 21], "900 K": [0.022, 0.22, 2.1, 17]}, "c": {"300 K": [0.04, 0.4, 3.5, 24], "600 K": [0.029, 0.29, 2.7, 20], "900 K": [0.021, 0.21, 2.1, 16]}}, "fermi_level_above_the_conduction_band_bottom_eV": {"300 K": [-0.07, 0.0, 0.09, 0.22], "600 K": [-0.22, -0.1, 0.03, 0.19], "900 K": [-0.42, -0.24, -0.06, 0.15]}, "conductivity_mass_in_electron_masses": {"300 K": [0.67, 0.68, 0.78, 1.1], "600 K": [0.93, 0.94, 1.0, 1.4], "900 K": [1.3, 1.3, 1.3, 1.7]}, "seebeck_mass_in_electron_masses": {"300 K": [0.76, 0.8, 1.3, 2.5], "600 K": [1.5, 1.5, 1.7, 2.1], "900 K": [1.7, 1.7, 1.8, 1.8]}, "highest_power_factor_over_relaxation_time_1e10_W_per_m_K2_s": {"300 K": 15, "600 K": 29, "900 K": 34}, "doping_at_that_power_factor_per_cm3": {"300 K": 5e+20, "600 K": 6e+20, "900 K": 6e+20}, "seebeck_coefficient_at_that_power_factor_microvolt_per_K": {"300 K": -97, "600 K": -150, "900 K": -178}, "with_a_coefficient_of_at_least_100_microvolt_per_K": {"highest_power_factor_over_relaxation_time_1e10_W_per_m_K2_s": {"300 K": 14}, "doping_at_that_power_factor_per_cm3": {"300 K": 5e+20}, "seebeck_coefficient_at_that_power_factor_microvolt_per_K": {"300 K": -101}}, "gap_of_these_bands_eV": 2.29}, "ground_state": {"method": "r²SCAN", "program": "dft", "energy_above_hull_meV_per_atom": 94, "magnetic_order": "none"}, "notes_on_the_results": {"notes": ["The bands have a gap of 2.29 eV, against a gap of 2.67 eV without spin–orbit coupling.", "Within 0.3 eV of their bottom, the conduction bands have minima at Γ (one valley), at a point near k = (0.33, 0.33, 0.46) (2 valleys, 0.10 eV higher) and at M (3 valleys, 0.14 eV higher). Here k is in the reciprocal axes of the conventional cell. Valleys with a barrier of under 15 meV between them count as one. Where two bands cross, the interpolation can make the crossing look like a valley.", "The sums count the calculated bands' states within 1.2 eV of the band edges, with BoltzTraP2's limit on the Fermi function's argument (fd._FD_XMAX) set to 60. For the second set, our script finds the mean squared velocity at each energy in bins of 0.005 meV, on up to eight randomly shifted k-meshes.", "BoltzTraP2 interpolated the bands from 264 k-points that symmetry leaves distinct, and misses further points near the edges by about 1 meV. The crystal's lattice planes lie up to 9.5 Å apart, so each k-point near a band edge was put on a line of 16 across the zone, at right angles to those planes. As a check, the sums were repeated with lines of half as many, and with a Fourier series that is smoother from one line to the next, each time with other random shifts. That changes the given tables of Seebeck coefficients and conductivities by 4% or less, with a coefficient's size taken as at least 86 μV/K and at most 500.", "The highest power factor is sought among the dopings of 10¹⁷ to 10²¹ per cm³ that give the coefficient the carriers' own sign, and leave the Fermi level within 0.5 eV of the gap. At 300 K its coefficient is under 100 μV/K in size, so the carriers' own conduction of heat would leave a poor thermoelectric.", "The remaining notes are on the crystal's structure and ground state.", "Without spin–orbit coupling, a wide gap in r²SCAN of an oxide of Bi is typically within about 10% of the measured edge of absorption."]}, "run_times": {"this_property": ["r²SCAN+SOC single point with band energies, 2 runs (18 atoms, 48 k-points): 8 s (bands at 28 k-points) and 68 s (bands at 75 k-points) on 16 vCPUs.", "r²SCAN+SOC single point with band energies (18 atoms, 48 k-points, bands at 195 k-points): 2.0 min on 16 vCPUs (Intel Xeon).", "BoltzTraP2, band interpolation and Boltzmann transport, 3 runs (18 atoms, 9 bands): from 13 s (136 irreducible k-points) to 17 s (264 irreducible k-points) on 4 vCPUs (Intel Xeon), summing to 45 s.", "BoltzTraP2, band interpolation and search for valleys (18 atoms, 9 bands, 75 irreducible k-points): 1 s on 4 vCPUs (AMD EPYC).", "Together these used 56 vCPU-minutes."]}}